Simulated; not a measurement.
{"formula": "CuZnAs2O7", "space_group": "P2_1/c", "property": "Bader charges", "method": {"name": "r²SCAN+U (U = 3 eV on Cu), with Bader's analysis of the density", "program": "our DFT code", "known_error": "In our tests on over 100 crystals, our DFT code's and VASP's mean charges of an element differed by 0.01 e in the median, and by about 0.3 e at most, in perchlorates, where our DFT code's match a calculation with all the electrons."}, "notes": ["A Bader charge is not an oxidation state: in a salt it's usually smaller, and in an alloy it also counts how the atoms share the space.", "Our own script averages the atoms' charges, and gives any maximum of the density on a bond between two like atoms of a non-metal or metalloid to those atoms.", "The remaining notes are on the crystal's structure and ground state.", "In our tests on ten oxides and oxychlorides of divalent Cu, the gap in r²SCAN with a U missed measured ones by 0.4 eV on average, and was from 1.0 too narrow to 0.4 too wide.", "r²SCAN+U can choose the wrong magnetic order, or give one to a crystal that really has none."], "caution": "The crystal's structure or ground state is in some doubt; see the notes after the results.", "values": {"mean_charges_e": {"Cu": 1.33, "Zn": 1.46, "As": 2.87, "O": -1.22}, "mean_basin_volumes_Å3": {"Cu": 10.4, "Zn": 9.3, "As": 7.5, "O": 14.0}}, "structure": {"cell": {"a": 7.123, "b": 8.408, "c": 9.586, "beta": 112.35}, "sites": [["Cu", "4e", 0.2038, 0.0644, 0.3347], ["Zn", "4e", 0.2661, 0.0651, 0.8922], ["As", "4e", 0.0391, 0.7263, 0.9688], ["As", "4e", 0.4543, 0.7368, 0.2671], ["O", "4e", 0.0041, 0.0761, 0.6551], ["O", "4e", 0.0617, 0.599, 0.3956], ["O", "4e", 0.1318, 0.2373, 0.4488], ["O", "4e", 0.2668, 0.661, 0.1043], ["O", "4e", 0.3448, 0.246, 0.2858], ["O", "4e", 0.3983, 0.5876, 0.8168], ["O", "4e", 0.4842, 0.5943, 0.3958]], "relaxed_in": "r²SCAN+U (U = 3 eV on Cu)", "starting_structure": "a calculated one from the Materials Project"}, "ground_state": {"method": "r²SCAN+U", "program": "our DFT code", "energy_above_hull_meV_per_atom": 12, "magnetic_order": "antiferromagnetic"}, "notes_on_the_results": {"notes": ["The remaining notes are on the crystal's structure and ground state.", "The crystal's relaxation moved far from the starting structure."]}, "run_times": {"this_property": ["Our DFT code, r²SCAN+U single point with Bader charges (44 atoms, 72 k-points, spin-polarised): 3.2 min on 16 vCPUs (AMD EPYC)."]}}